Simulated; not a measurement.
{"formula": "Nb2CoSi2", "space_group": "C2/m", "property": "orbital make-up of the electronic states", "method": {"name": "r²SCAN, with Löwdin's projections of the states", "program": "our DFT code", "known_error": "In our tests on 61 crystals, our DFT code and VASP agreed within 0.05 eV on a centre and 1 point on a share nine times in ten, but another choice of orbitals often changes a share by 10 to 60% of itself, and typically moves a centre by 0.1 eV, or by 0.3 for an early metal's d and 0.7 for a metal's p."}, "notes": ["Our DFT code projects the states on free atoms' orbitals, made orthogonal by Löwdin's method, and our own script averages over energy, so counts and shares are approximate.", "A shell's centre is the mean energy of the middle 80% of its filled states, over all its element's atoms, and its marks are the means around their 10% and 90% points. Its count includes its share of the bonds, so a formally empty shell has one too.", "Energies are from the Fermi level, and states are counted down to −12 eV, or −17 for Nb 4d and Si 3p. A shell may have gaps between its marks, so its centre is a mean and needn't be a level. Weight in a distant band can pull a mark far out, and the centre too.", "Densities of states are of both spins, and are converged to about 5%, except beside narrow peaks and in dips. Those at the Fermi level are averaged over about 0.1 eV, so beside a steep edge they take in its tail.", "The rest of the states lies in shells that aren't named, such as most elements' outer s, or in no orbital, as between the atoms. Most metals' empty p shells aren't projected on, so their neighbours' counts and shares take in part of that weight.", "The remaining notes are on the crystal's structure and ground state.", "r²SCAN puts the magnetic metals Cr, Fe and Co too low in energy beside many of their compounds, so one that has been made can seem unstable, most of all where that element is among its competing phases.", "r²SCAN can give a metal moments that are too large, or that the real one lacks, and can choose the wrong order."], "caution": "The crystal's structure or ground state is in some doubt; see the notes after the results.", "values": {"filled_shells": {"Nb 4d": {"electrons_per_atom": 4.4, "centre_eV": -2.69, "lower_mark_eV": -6.5, "upper_mark_eV": -0.6}, "Co 3d": {"electrons_per_atom": 8.0, "centre_eV": -2.33, "lower_mark_eV": -4.3, "upper_mark_eV": -0.7}, "Si 3p": {"electrons_per_atom": 2.9, "centre_eV": -4.17, "lower_mark_eV": -7.2, "upper_mark_eV": -1.9}}, "states_at_the_fermi_level_per_eV_per_atom": 0.3, "mean_states_per_eV_per_atom_in_ranges_from_the_fermi_level": {"−1.5 to 0 eV": 0.68, "−0.3 to 0 eV": 0.51, "0 to 0.3 eV": 0.38, "0 to 1.5 eV": 0.52}, "shares_at_the_fermi_level_percent": {"Nb 4d": 59, "Co 3d": 29, "Si 3p": 7, "the rest": 5}, "states_at_the_fermi_level_per_eV_per_atom_of_its_element": {"Nb 4d": 0.45, "Co 3d": 0.44, "Si 3p": 0.055}}, "structure": {"cell": {"a": 9.655, "b": 3.677, "c": 9.101, "beta": 118.85}, "sites": [["Nb", "4i", 0.0141, 0, 0.1786], ["Nb", "4i", 0.1913, 0, 0.6035], ["Co", "4i", 0.285, 0, 0.1324], ["Si", "4i", 0.357, 0, 0.932], ["Si", "4i", 0.4828, 0, 0.6197]], "relaxed_in": "r²SCAN", "starting_structure": "a calculated one from the Open Quantum Materials Database"}, "ground_state": {"method": "r²SCAN", "program": "our DFT code", "energy_above_hull_meV_per_atom": 19, "magnetic_order": "antiferromagnetic"}, "notes_on_the_results": {"notes": ["Within 1.5 eV of the Fermi level the density of states, per eV and atom and averaged over about 0.1 eV, is highest (0.98) at −1.45 eV. Within 1.5 eV of the Fermi level it is lowest (0.30) at the Fermi level.", "The remaining notes are on the crystal's structure and ground state.", "The crystal lies 19 meV per atom above another structure of this formula, one built by analogy with a form of Nb₂CoB₂, in space group Immm."]}, "run_times": {"this_property": ["Our DFT code, r²SCAN single point with density of states (20 atoms, 250 k-points, 1,152-point k-mesh for the density of states, spin-polarised): 6.9 min on 16 vCPUs (Intel Xeon)."]}}